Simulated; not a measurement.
{"material": "Hf0.5Zr0.5O2 with Ga on 6.25% of the cation sites and P on 6.25% of the cation sites, stress-free", "series": ["Hf0.5Zr0.5O2 with 2 Ga on cation sites and 2 X on cation sites, in a cell of 32 formula units, stress-free: the element X changes", "Hf0.5Zr0.5O2 with 2 X on cation sites and 2 P on cation sites, in a cell of 32 formula units, stress-free: the element X changes", "Hf0.5Zr0.5O2 with n Ga on cation sites and n P on cation sites, in a cell of 32 formula units, stress-free: the number n changes", "Fluorite oxides with 2 Ga on cation sites and 2 P on cation sites, in a cell of 32 formula units, stress-free: the host changes"], "method": "Plane-wave PAW DFT in our DFT code, with static nuclei, in a neutral periodic cell of 32 formula units, Hf14Zr14Ga2P2O64. Structures were searched with the learned potential PET-MAD, which also proposed the steps, and relaxed on r²SCAN+rVV10's forces at the k-point (¼, ¼, ¼). Values in r²SCAN, PBEsol and LDA are each relaxed again in that functional, on its own lattice, and HSE06's are single points on the r²SCAN+rVV10 structures. Energies, gaps and charges are taken on four k-points that include Γ, after a search for lower electronic states, which also tries spin in the main method, and in the others if the gap is narrow. A gap is between the last filled and the first empty level there, a defect's included. The smooth cutoff is centred at 570 eV, or 510 eV in HSE06. The cell's edges are free and its angles held. The polar phase's long axis is a, its polar and spacer layers alternate along b, and its polar axis is c. Space groups are those of the pure oxides. The starting state was tested for a plateau by relaxing its atoms further, towards 0.001 eV/Å, and then its cell if they moved, and any fall of over 0.5 meV per formula unit was kept. The reversed states and any minimum on a route weren't tested so. The cations are in one fixed quasi-random arrangement. Coordinations are Hoppe's effective ones, with their weighted bond lengths. The dopants' and vacancies' sites aren't searched again in the reversed state, so it can differ in energy. Uniform reversal is a climbing elastic band on which the rows of anions along c are held in step, as is the ions' net shift along a and b. The atoms are otherwise free. A barrier is its top over the starting state. That top wasn't tested for a second unstable direction, so a lower way may lie beside it. The polarisation is half the charge that a reversal moves along c, by Berry phases. Those phases, and the images' and the reversed state's energies, are at (¼, ¼, ¼). The steepest slope is the field along c at which the band's own path would run downhill throughout. Nothing is relaxed in a field, so it only estimates the intrinsic coercive field. Real films switch by nuclei and moving walls, at lower fields.", "known_errors": ["The checks against measurements give mean differences, for r²SCAN+rVV10 unless another method is named. Our marks were set beforehand. A value's is in brackets, and changes between compositions or stresses have to be within 50% of their size, with 80% going the right way.", "The polarisation by the tetragonal route, against spontaneous ones inferred from Y-doped HfO2 films: 12% off on 3 values (mark 20%). This met our marks.", "That polarisation, against √3 times the remanent one of (111) HfO2 films with Ce, Y or Zr: 2.1 times as large on 5 values (mark 20%); the changes are 46% off; 2 of 2 go the right way. This missed our marks. A remanent value counts only the part of a film that is polar and switches.", "The steepest slope of a uniform reversal's energy against its polarisation, on the route where it's least, against the coercive fields along c of (111) HfO2 films with Ce, Y or Zr: 7.7 times as large on 5 values (mark 50%). This missed our marks. Films switch by nuclei and moving walls.", "Barriers have no measured values. Other dopants weren't checked, nor the effects of vacancies or strain.", "VASP's r²SCAN+rVV10 differs by 4% on 22 barriers (of 74 meV per formula unit on average).", "In undoped crystals, on 24 barriers (of 106 meV per formula unit on average), the differences from the RPA are 5% for r²SCAN+rVV10, 7% for r²SCAN, 5% for PBEsol, 9% for LDA and 12% for HSE06.", "The free path is searched twice, the second time harder, and the lower sound one is kept. ", "Our DFT code warns that the Berry phases' mesh is coarse, but 2×2×4 k-points changed 15 polarisations by 0.3% at most.", "Another quasi-random arrangement of the dopants changed 48 uniform barriers by 11% on average, and 37 meV per formula unit at most."], "starting_state": {"r²SCAN+rVV10": {"a_b_c_A": [5.266, 5.016, 5.079], "volume_per_cation_site_A3": 33.54, "by_element": {"Ga": {"coordination": 4.6, "bond_A": 1.931, "bader_charge_e": 1.99}, "Hf": {"coordination": 6.4, "bond_A": 2.117, "bader_charge_e": 2.73}, "Zr": {"coordination": 6.4, "bond_A": 2.133, "bader_charge_e": 2.69}, "P": {"coordination": 4.0, "bond_A": 1.561, "bader_charge_e": 3.85}, "O": {"coordination": 2.9, "bond_A": 2.038, "bader_charge_e": -1.37}}, "mean_anion_shifts_from_fluorite_A": {"tetragonal_along_a": 0.375, "polar_along_c": 0.203, "antipolar_along_c": 0.315}}, "gap_eV": {"r²SCAN+rVV10": 4.3, "HSE06": 5.45}}, "uniform_reversal": {"by the tetragonal structure": {"motion": "The threefold oxygens go back through their fluorite sites, and the same layers end polar.", "no_band_to_a_reversed_state": "In r²SCAN+rVV10 the reversed state relaxed to a structure nearer to the tetragonal phase. It ended 0.37 Å rms from the pure tetragonal phase, with 4 atoms over 0.7 Å from its sites, and 17% of the way to the monoclinic phase.", "r²SCAN+rVV10": {"tetragonal_minimum": "a distorted one, in which only 39% of the Hf and Zr that could have eight bonds keep them", "anions'_mean_travel_against_the_cations_A": 0.201, "effective_charge_of_an_anion_over_that_travel_e": -1.98, "images": {"charge_switched_uC_per_cm2": [0.0, 3.4, 5.7, 10.3, 14.8, 20.0, 25.6, 31.7, 34.0, 35.5, 37.1, 38.1], "energy_meV_per_formula_unit": [0.0, 4.5, 8.0, 11.1, 14.6, 16.7, 17.1, 38.7, 9.1, -12.3, -21.4, -23.8], "largest_force_left_eV_per_A": 0.07}}, "top": {"r²SCAN+rVV10": {"a_b_c_A": [5.215, 5.065, 5.068], "volume_per_cation_site_A3": 33.46, "by_element": {"Ga": {"coordination": 4.4, "bond_A": 1.915, "bader_charge_e": 2.0}, "Hf": {"coordination": 6.2, "bond_A": 2.116, "bader_charge_e": 2.73}, "Zr": {"coordination": 6.2, "bond_A": 2.128, "bader_charge_e": 2.69}, "P": {"coordination": 3.6, "bond_A": 1.556, "bader_charge_e": 3.79}, "O": {"coordination": 2.8, "bond_A": 2.038, "bader_charge_e": -1.37}}, "mean_anion_shifts_from_fluorite_A": {"tetragonal_along_a": 0.334, "polar_along_c": 0.032, "antipolar_along_c": 0.094}}, "gap_eV": {"r²SCAN+rVV10": 4.26, "HSE06": 5.41}}}, "with the layers changing roles": {"motion": "The spacer layers turn polar as the polar ones turn into spacers. Halfway is the Pbcn structure, or the tetragonal one where the antipolar shift vanishes.", "no_band_to_a_reversed_state": "In r²SCAN+rVV10 the reversed state relaxed to a structure nearer to the tetragonal phase. It ended 0.36 Å rms from the pure tetragonal phase, with 2 atoms over 0.7 Å from its sites, and 16% of the way to the antipolar phase."}, "across the cation planes": {"motion": "The threefold oxygens go on through a plane of cations, by the Pbcm structure. That moves charge the opposite way to the other two routes.", "no_band_to_a_reversed_state": "In r²SCAN+rVV10 the reversed state distorted past our own limits for counting it as that phase, or changed its variant. It ended 0.36 Å rms from the pure polar phase, with 6 atoms over 0.7 Å from its sites, and 31% of the way to the tetragonal phase."}}, "run_times": ["tighter r²SCAN+rVV10 relaxations of the phases in our DFT code, 10 runs (96 atoms): 56 to 142 s each on 8 vCPUs (AMD EPYC 9755).", "one route's r²SCAN+rVV10 relaxations and elastic bands in our DFT code, with starts and steps from PET-MAD, 3 runs (96 atoms): 441 to 2,927 s each on 8 vCPUs (AMD EPYC 9755).", "r²SCAN+rVV10 single points in our DFT code, with a search for lower electronic states and Bader charges (96 atoms): 2,049 s on 8 vCPUs (AMD EPYC 9755).", "the phases, bands and saddle relaxed again in r²SCAN, in our DFT code, with steps from PET-MAD (96 atoms): 554 s on 8 vCPUs (AMD EPYC 9755).", "tighter r²SCAN relaxations of the phases in our DFT code (96 atoms): 333 s on 8 vCPUs (AMD EPYC 9755).", "r²SCAN single points in our DFT code, with a search for lower electronic states (96 atoms): 362 s on 8 vCPUs (AMD EPYC 9755).", "the phases, bands and saddle relaxed again in PBEsol, in our DFT code, with steps from PET-MAD (96 atoms): 200 s on 8 vCPUs (AMD EPYC 9755).", "tighter PBEsol relaxations of the phases in our DFT code (96 atoms): 218 s on 8 vCPUs (AMD EPYC 9755).", "PBEsol single points in our DFT code, with a search for lower electronic states (96 atoms): 105 s on 8 vCPUs (AMD EPYC 9755).", "the phases, bands and saddle relaxed again in LDA, in our DFT code, with steps from PET-MAD (96 atoms): 266 s on 8 vCPUs (AMD EPYC 9755).", "tighter LDA relaxations of the phases in our DFT code (96 atoms): 188 s on 8 vCPUs (AMD EPYC 9755).", "LDA single points in our DFT code, with a search for lower electronic states (96 atoms): 100 s on 8 vCPUs (AMD EPYC 9755).", "HSE06 single points in our DFT code, with a search for lower electronic states (96 atoms): 43 s on one H100.", "r²SCAN+rVV10 single points in our DFT code, with a search for lower electronic states and Berry phases (96 atoms): 792 s on 8 vCPUs (AMD EPYC 9755)."]}